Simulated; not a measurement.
{"formula": "CuRh2S4", "space_group": "Fd-3m", "property": "relaxed structure and ground state", "method": {"name": "r²SCAN+D3", "program": "dft", "in_general": "The crystal is relaxed with density functional theory in a plane-wave PAW code, using r²SCAN+D3, with spin. That is r²SCAN, a meta-GGA functional, with the D3(BJ) correction for dispersion forces. DFT starts from a learned potential's guess (PET-MAD or PET-OMat) where that lies near the starting structure, and from the starting structure too where the guess goes far. A few collinear magnetic orders are tried wherever a moment survives, and the relaxation keeps the starting symmetry unless such an order lowers it. All this is at 0 K, for perfectly ordered crystals, without zero-point energy, spin–orbit coupling or a Hubbard U. D3 adds an attraction between pairs of atoms, whose strength goes by their elements and their numbers of neighbours. It is used with Becke–Johnson damping and without its three-body term. D4 has one, but its pair terms differ too, since they depend on charges and have other fitted numbers. In the binding between layers, chains or molecules, that difference outweighed the triples in about half of 38 crystals that we compared. For some elements the pairs' strength can change abruptly with the number of neighbours, which put steps of up to 75 meV per atom in the energies of their measured crystals as we scaled the cells. Such steps turned up with Cr, Mn, Fe, Co, Ni, Ge, Mo, Tc, Ru, Pd, In, Sn, W, Re, Tl and Pb, though seldom with some of them."}, "values": {"volume_Å3_per_atom": 16.57, "density_g_per_cm3": 5.69, "formation_energy_eV_per_atom": -0.581, "band_gap_eV": 0.0, "magnetic_order": "none"}, "structure": {"origin_choice": 2, "cell": {"a": 9.753}, "sites": [["Cu", "8a", 0.125, 0.125, 0.125], ["Rh", "16d", 0.5, 0.5, 0.5], ["S", "32e", 0.2584, 0.2584, 0.2584]], "relaxed_in": "r²SCAN+D3", "starting_structure": "a measured one from the Crystallography Open Database", "before_relaxation": {"space_group": "Fd-3m", "origin_choice": 2, "cell": {"a": 9.791}, "sites": [["Cu", "8a", 0.125, 0.125, 0.125], ["Rh", "16d", 0.5, 0.5, 0.5], ["S", "32e", 0.259, 0.259, 0.259]]}}, "measured": ["Measured at an unlisted temperature: a = 9.791 Å (Riedel et al., Journal of Solid State Chemistry, 1981; COD 9012150). The relaxed volume is 1.2% smaller. In the measured cell, the relaxed fractional coordinates put every atom within 0.01 Å of its measured place."], "notes_on_the_results": {"notes": ["Relaxed CuRh₂S₄: space group Fd-3m, 14 atoms in the primitive cell, 16.57 Å³ per atom, 5.69 g/cm³", "Neighbours: Cu has 4 S at 2.25 Å [CuS₄ tetrahedron]. Rh has 6 S at 2.36 Å [RhS₆ octahedron, angles 86 to 94°]. S has 1 Cu at 2.25 Å and 3 Rh at 2.36 Å. The shortest Rh–Rh distance is 3.45 Å.", "Formation energy: −0.581 eV per atom, from fcc Cu (space group Fm-3m), fcc Rh (space group Fm-3m) and orthorhombic S₈ (space group Fddd).", "Magnetism: no moments. No lower state came from starting with parallel or opposed spins.", "Band gap (r²SCAN+D3): none, so it is a metal. The density of states at the Fermi level, averaged over about 0.1 eV, is 0.73 per eV per atom."]}, "run_times": {"this_calculation": ["r²SCAN+D3 single point, 8 runs (14 atoms): from 5 s (5×5×5 k-mesh, light settings) to 13 s (4×4×4 k-mesh, spin-polarised) on 4 vCPUs (AMD EPYC), summing to 70 s.", "r²SCAN+D3 single point, 2 runs (28 atoms, 108 k-points, spin-polarised, light settings): 12 s each on 16 vCPUs (AMD EPYC).", "r²SCAN+D3 relaxation (14 atoms, 6×6×6 k-mesh, 5 steps): 6 s on 16 vCPUs (AMD EPYC).", "r²SCAN+D3 single point with band energies (14 atoms, 6×6×6 k-mesh, bands at 45 k-points): 13 s on 4 vCPUs (AMD EPYC).", "s-dftd3, D3 dispersion energies at several volumes (14 atoms): 1 s on 4 vCPUs (AMD EPYC).", "Together these used 14 vCPU-minutes."]}}